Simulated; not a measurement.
{"formula": "Na4Y3InO8", "space_group": "R-3m", "property": "effective masses", "method": {"name": "r²SCAN without spin–orbit coupling or phonons, as the bare bands' conductivity masses, averaged over each edge's carriers at 300 K", "program": "The DFT code and BoltzTraP2 26.3.1", "known_error": "We have no test on bands as narrow as its holes', whose masses depend strongly on the functional, and whose real carriers often hop as small polarons, while in our tests the electrons' masses of 12 semiconductors were 8% off HSE06's."}, "notes": ["A carrier's mass is the harmonic mean over directions.", "The distance to the next band is the least at one k-point, among the states within 0.1 eV of the edge.", "The calculated cell is nearly 4 copies of a smaller one. That folds the bands, so the next band can be the same one, brought from another wavevector.", "The remaining notes are on the crystal's structure and ground state.", "The gap in r²SCAN is typically 20 to 30% too narrow, by our tests."], "values": {"electron_mass_mₑ": 0.4, "electron_masses_by_direction_mₑ": {"in the ab plane": 0.35, "along c": 0.55}, "electron_density_of_states_mass_mₑ": 0.4, "effective_density_of_conduction_states_at_300_K_per_cm3": 6.4e+18, "distance_to_the_next_conduction_band_eV": 1.82, "hole_mass_mₑ": 4.6, "hole_masses_by_direction_mₑ": {"in the ab plane": 4.0, "along c": 6.6}, "hole_density_of_states_mass_mₑ": 16, "effective_density_of_valence_states_at_300_K_per_cm3": 1.5e+21, "distance_to_the_next_valence_band_eV": 0.0}, "structure": {"cell": {"a": 6.717, "c": 16.505}, "sites": [["Na", "3a", 0, 0, 0], ["Na", "9e", 0.5, 0, 0], ["Y", "9d", 0.5, 0, 0.5], ["In", "3b", 0, 0, 0.5], ["O", "6c", 0, 0, 0.2372], ["O", "18h", 0.164, 0.836, 0.5719]], "relaxed_in": "r²SCAN", "starting_structure": "a calculated one from the Alexandria database"}, "ground_state": {"method": "r²SCAN", "program": "dft", "energy_above_hull_meV_per_atom": 30, "magnetic_order": "none"}, "run_times": {"this_property": ["r²SCAN single point with band energies (16 atoms, 50 k-points, bands at 32 k-points): 12 s on 4 vCPUs (Intel Xeon).", "r²SCAN single point with band energies, 5 runs (16 atoms, 50 k-points): from 5 s (bands at 63 k-points) to 22 s (bands at 320 k-points) on 16 vCPUs, summing to 70 s.", "BoltzTraP2, band interpolation and Boltzmann transport (16 atoms, 9 bands, 505 irreducible k-points): 17 s on 4 vCPUs (AMD EPYC).", "Together these used 21 vCPU-minutes."]}}